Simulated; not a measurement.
{"formula": "HfTi2Rh", "space_group": "Immm", "property": "Bader charges", "method": {"name": "r²SCAN, with Bader's analysis of the density", "program": "our DFT code", "known_error": "In our tests on over 100 crystals, our DFT code's and VASP's mean charges of an element differed by 0.01 e in the median, and by about 0.3 e at most, in perchlorates, where our DFT code's match a calculation with all the electrons."}, "notes": ["A Bader charge is not an oxidation state: in a salt it's usually smaller, and in an alloy it also counts how the atoms share the space.", "Our own script averages the atoms' charges, and gives any maximum of the density on a bond between two like atoms of a non-metal or metalloid to those atoms.", "Electrons between the atoms, as in an electride, count as an atom's unless the density has a maximum there.", "The values leave out spin–orbit coupling.", "The remaining notes are on the crystal's structure and ground state.", "r²SCAN can give a metal moments that are too large, or that the real one lacks, and can choose the wrong order."], "caution": "The crystal's structure or ground state is in some doubt; see the notes after the results.", "structure": {"cell": {"a": 3.252, "b": 4.415, "c": 9.505}, "sites": [["Hf", "2a", 0, 0, 0], ["Ti", "4j", 0.5, 0, 0.266], ["Rh", "2c", 0.5, 0.5, 0]], "relaxed_in": "r²SCAN", "starting_structure": "a calculated one from the Alexandria database"}, "values": {"mean_charges_e": {"Hf": 0.79, "Ti": 0.7, "Rh": -2.19}, "mean_basin_volumes_Å3": {"Hf": 17.1, "Ti": 13.4, "Rh": 24.4}}, "ground_state": {"method": "r²SCAN", "program": "our DFT code", "energy_above_hull_meV_per_atom": 24, "magnetic_order": "antiferromagnetic", "kind_of_order_is_decided_in_this_method": false}, "notes_on_the_results": {"notes": ["The remaining notes are on the crystal's structure and ground state.", "The magnetic order is undecided, since the lowest states are too close to rank with confidence."]}, "run_times": {"this_property": ["Our DFT code, r²SCAN single point with Bader charges (8 atoms, 1,600 k-points, spin-polarised): 60 s on 16 vCPUs (AMD EPYC)."]}}